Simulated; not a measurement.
{"formula": "RbPSe6", "space_group": "Pca2_1", "property": "surface energy and band edges", "of": {"face": "(0 1 2)", "terminations": ["Se, with Se at 0.78 Å, Se at 0.92 Å, Rb at 1.06 Å, 2 Se at 1.52 Å and P at 1.96 Å beneath it as cut", "Se, with P at 2.13 Å beneath it as cut"]}, "method": {"name": "r²SCAN+rVV10 on a slab", "program": "dft"}, "notes": ["The cut isn't flat, but goes round some atoms.", "The cut breaks 11.4 Rb–Se (3.42 to 3.98 Å) bonds per nm², for the two new faces together.", "The slab's two sides differ, so its energy and stress are their means, and any pair of numbers is in the order of the terminations.", "The slab is bare and stoichiometric. A learned potential (PET-OMat) chose its cut.", "The remaining notes are on the crystal's structure and ground state.", "The gap in r²SCAN+rVV10 is typically 20 to 30% too narrow, by our tests."], "caution": "Some of these results are doubtful; see the notes after them.", "structure": {"cell": {"a": 11.792, "b": 6.852, "c": 11.414}, "sites": [["Rb", "4a", 0.1317, 0.185, 0], ["P", "4a", 0.1659, 0.7714, 0.3091], ["Se", "4a", 0.0833, 0.6735, 0.1348], ["Se", "4a", 0.1051, 0.2559, 0.6889], ["Se", "4a", 0.1246, 0.0749, 0.3384], ["Se", "4a", 0.1297, 0.9327, 0.6098], ["Se", "4a", 0.1354, 0.5629, 0.4477], ["Se", "4a", 0.1456, 0.7352, 0.7798]], "relaxed_in": "r²SCAN+rVV10", "starting_structure": "a measured one from the Crystallography Open Database", "slab": {"atoms": 160, "thickness_A": 21.9, "surface_cell": {"a": 11.79, "b": 17.83, "gamma": 90.0}}}, "values": {"mean_surface_energy_J_per_m2": null, "ionisation_energy_eV": null, "electron_affinity_eV": null}, "ground_state": {"method": "r²SCAN+rVV10", "program": "dft", "energy_above_hull_meV_per_atom": 0, "magnetic_order": "none"}, "notes_on_the_results": {"notes": ["As cut, the slab has an electric field inside, from a polar cut or from charge that passes between its sides, and it wasn't relaxed. Another termination of this face needn't have one. Such a field tilts a slab's levels, and makes its energy depend on its thickness. So its figures are unreliable, and none is given as a value."], "on_the_method": {"known_error": "None applies, since it gives no value."}}, "run_times": {"this_property": ["The learned potential PET-OMat, first guess at the structure, which DFT may not use (32 atoms): 11 s on 4 vCPUs (AMD EPYC).", "The learned potential PET-OMat, screening and relaxations of candidate slabs, 6 runs: from 84 s (at most 128 atoms, 1 face) to 11 min (at most 128 atoms, 13 faces) on 16 vCPUs, summing to 24 min.", "r²SCAN+rVV10 relaxation in a fixed cell, 4 runs (4 k-points, cell with vacuum): from 84 s (64 atoms, 11 steps) to 3.7 min (96 atoms, 7 steps) on 16 vCPUs, summing to 9.6 min.", "r²SCAN+rVV10 single point, 22 runs: from 12 s (32 atoms, 18 k-points) to 16 min (160 atoms, 20 k-points, cell with vacuum) on 16 vCPUs, summing to 62 min.", "r²SCAN+rVV10 single point (32 atoms, 16 k-points): 90 s on 4 vCPUs (Intel Xeon).", "r²SCAN+rVV10 single point with band energies, 2 runs (96 atoms, bands at 12 k-points, cell with vacuum): 3.0 min (9 k-points) and 3.8 min (4 k-points) on 16 vCPUs (AMD EPYC).", "r²SCAN+rVV10 single point with band energies, 2 runs (32 atoms, 12 k-points, bands at 1 k-point): 53 to 62 s each on 4 vCPUs (Intel Xeon).", "HSE06 single point with band energies (32 atoms, 8 k-points, bands at 4 k-points): 2.5 min on 32 vCPUs (Intel Xeon).", "HSE06 single point, 2 runs (64 atoms, 4 k-points, cell with vacuum): 8.0 to 13 min each on 16 vCPUs (Intel Xeon).", "Together these used 35 vCPU-hours.", "These runs were for 7 cuts of its faces together."]}}